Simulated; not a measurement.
{"formula": "Be3Mn4Si3O12S", "space_group": "P-43n", "property": "relaxed structure and ground state", "method": {"name": "BLYP", "program": "dft", "in_general": "The crystal is relaxed with density functional theory in a plane-wave PAW code, using BLYP, a GGA functional, with spin. DFT starts from a learned potential's guess (PET-MAD or PET-OMat) where that lies near the starting structure, and from the starting structure too where the guess goes far. A few collinear magnetic orders are tried wherever a moment survives, and the relaxation keeps the starting symmetry unless such an order lowers it. All this is at 0 K, for perfectly ordered crystals, without zero-point energy, spin–orbit coupling, a Hubbard U or long-range dispersion forces."}, "values": {"volume_Å3_per_atom": 12.75, "density_g_per_cm3": 3.14, "formation_energy_eV_per_atom": -2.4, "band_gap_eV": 2.42, "least_direct_gap_eV": 2.45, "magnetic_order": "antiferromagnetic", "net_spin_moment_μB_per_formula_unit": 0.0, "largest_atomic_spin_moment_μB": 3.97}, "structure": {"cell": {"a": 8.371}, "sites": [["Be", "6c", 0.25, 0.5, 0], ["Mn", "8e", 0.1685, 0.1685, 0.1685], ["Si", "6d", 0.25, 0, 0.5], ["O", "24i", 0.0852, 0.3602, 0.6403], ["S", "2a", 0, 0, 0]], "relaxed_in": "BLYP", "starting_structure": "a calculated one from the Materials Project", "before_relaxation": {"space_group": "P-43n", "cell": {"a": 8.387}, "sites": [["Be", "6c", 0.25, 0.5, 0], ["Mn", "8e", 0.1713, 0.1713, 0.1713], ["Si", "6d", 0.25, 0, 0.5], ["O", "24i", 0.0818, 0.3583, 0.6416], ["S", "2a", 0, 0, 0]]}}, "notes_on_the_results": {"notes": ["Relaxed Be₃Mn₄Si₃O₁₂S: space group P-43n, 46 atoms in the primitive cell, 12.75 Å³ per atom, 3.14 g/cm³", "Neighbours: Be has 4 O at 1.66 Å [BeO₄ tetrahedron]. Mn has 3 O at 2.09 Å and 1 S at 2.44 Å [MnO₃S tetrahedron, angles 102 to 116°]. Si has 4 O at 1.65 Å [SiO₄ tetrahedron]. O has 1 Si at 1.65 Å, 1 Be at 1.66 Å and 1 Mn at 2.09 Å. S has 4 Mn at 2.44 Å. The shortest Be–Si distance is 2.96 Å, Be–Mn 3.19 Å, Mn–Si 3.19 Å and Mn–Mn 3.99 Å.", "Formation energy: −2.400 eV per atom, from hcp Be (space group P6_3/mmc), α-Mn (space group I-43m, taken as ferrimagnetic, unlike the real metal), Si (space group Fd-3m), O₂ molecules and orthorhombic S₈ (space group Fddd).", "Magnetism: antiferromagnetic, with no net moment. Spins are opposed in 2/3 of the Mn–Mn pairs at 3.99 Å and in 2/3 at 4.61 Å. The spins form alternating (100) layers, 1.4 to 2.8 Å apart. The moments within atomic spheres, whose radii are about 0.4 of each atom's shortest bond and so grow with it, are Mn ±3.97, O ±0.04 μB.", "This is the lowest state found from 22 collinear starts. On the structure relaxed from parallel spins, rougher runs with fewer k-points give the states these energies in meV per Mn, by the share of Mn–Mn pairs that are opposed: this order (2/3 at 4.05 Å, 2/3 at 4.60 Å and 2/3 at 6.23 Å), −53; 2/3 at 4.05 Å, 2/3 at 4.60 Å and 1/3 at 6.23 Å, −52; 2/3 at 4.05 Å, half at 4.60 Å and 2/3 at 6.23 Å, −52; 2/3 at 4.05 Å, half at 4.60 Å and 1/3 at 6.23 Å, −51; parallel, 0. With each relaxed and with the full k-points, this state lies 57 meV per Mn below parallel spins. The list leaves out further states, from −51 up.", "Band gap (BLYP): 2.42 eV, indirect, from M to Γ. The least direct gap is 2.45 eV, at M."]}, "run_times": {"this_calculation": ["The learned potential PET-OMat, first guess at the structure, which DFT may not use (46 atoms): 10 s on 4 vCPUs (Intel Xeon).", "BLYP single point, 5 runs (46 atoms, spin-polarised): from 16 s (16 k-points, light settings) to 76 s (3×3×3 k-mesh) on 4 vCPUs, summing to 2.8 min.", "BLYP single point, 21 runs (spin-polarised): from 8 s (92 atoms, 2×2×2 k-mesh, light settings) to 49 s (92 atoms, 8 k-points, light settings) on 16 vCPUs, summing to 7.1 min.", "BLYP relaxation, 2 runs (46 atoms, 3×3×3 k-mesh, spin-polarised, 6 steps): 26 to 29 s each on 16 vCPUs (AMD EPYC).", "BLYP single point with band energies, 2 runs (46 atoms, 5×5×5 k-mesh, spin-polarised): 2.5 min (bands at 38 k-points) and 2.7 min (bands at 71 k-points) on 16 vCPUs (Intel Xeon).", "Together these used 3.7 vCPU-hours."]}}